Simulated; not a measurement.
{"formula": "Sn3SeS3", "space_group": "P2_1/m", "property": "Bader charges", "method": {"name": "r²SCAN+rVV10, with Bader's analysis of the density", "program": "our DFT code", "known_error": "In our tests on over 100 crystals, our DFT code's and VASP's mean charges of an element differed by 0.01 e in the median, and by about 0.3 e at most, in perchlorates, where our DFT code's match a calculation with all the electrons."}, "notes": ["Sites are numbered by element in the order of the structure's list, and are given only where an element's atoms differ by 0.05 e or more.", "A Bader charge is not an oxidation state: in a salt it's usually smaller, and in an alloy it also counts how the atoms share the space.", "Our own script averages the atoms' charges, and gives any maximum of the density on a bond between two like atoms of a non-metal or metalloid to those atoms.", "Electrons between the atoms, as in an electride, count as an atom's unless the density has a maximum there.", "The values leave out spin–orbit coupling."], "caution": "The crystal's structure or ground state is in some doubt; see the notes after the results.", "structure": {"cell": {"a": 9.142, "b": 3.786, "c": 10.773, "beta": 101.72}, "sites": [["Sn", "2e", 0.0626, 0.25, 0.139], ["Sn", "2e", 0.6537, 0.25, 0.6153], ["Sn", "2e", 0.6344, 0.25, 0.1332], ["Se", "2e", 0.7164, 0.25, 0.8657], ["S", "2e", 0.1806, 0.25, 0.7977], ["S", "2e", 0.1585, 0.25, 0.3907], ["S", "2e", 0.5499, 0.25, 0.3775]], "relaxed_in": "r²SCAN+rVV10", "starting_structure": "a calculated one from the Alexandria database"}, "values": {"mean_charges_e": {"Sn": 1.18, "Se": -0.84, "S": -0.9}, "charges_of_unlike_sites_e": {"Sn1": 0.94, "Sn2": 1.62, "Sn3": 0.99, "S1": -0.97, "S2": -0.83, "S3": -0.91}, "mean_basin_volumes_Å3": {"Sn": 20.8, "Se": 28.8, "S": 30.1}}, "ground_state": {"method": "r²SCAN+rVV10", "program": "our DFT code", "energy_above_hull_meV_per_atom": 84, "magnetic_order": "none"}, "notes_on_the_results": {"notes": ["The remaining notes are on the crystal's structure and ground state.", "The crystal's relaxation moved far from the starting structure.", "The ground state's bands, in r²SCAN+rVV10, touch or overlap only slightly, and that functional can close a real gap."]}, "run_times": {"this_property": ["Our DFT code, r²SCAN+rVV10 single point with Bader charges (14 atoms, 240 k-points): 23 s on 16 vCPUs (AMD EPYC)."]}}